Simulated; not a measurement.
{"formula": "Ca2Hf7O16", "space_group": "R-3", "property": "barrier to an ion's migration", "of": {"ion": "Ca", "charge": 2, "mechanism": "interstitial", "path": "the easiest"}, "method": {"name": "r²SCAN in a supercell, on paths from nudged elastic bands in the learned potential PET-MAD", "program": "The DFT code, with UPET 0.3.1 and ASE 3.30 for the paths", "known_error": "For insulators' own interstitials we have compared only four barriers with measurements, and plain r²SCAN was 0.2 to 0.4 eV too low for F in three fluorites, and 0.06 for Ag in AgBr; the highest of those barriers is about 1.0 eV."}, "notes": ["The barrier is the least energy, above the lowest form of one isolated interstitial, at which the hops that were found join into an endless path. The energy to make the interstitial, its binding to other defects, and zero-point motion are left out.", "The supercell has 100 atoms and repeats every 11.4 Å, with the crystal's lattice held. The interstitial is made by adding Ca²⁺, against a uniform background charge, so no polaron goes with it.", "The potential's own figures, the hops' lengths and the size corrections come from structures that the learned potential PET-MAD relaxed and DFT didn't. The potential was trained on r²SCAN, and has no notion of charge.", "Each energy has its own size correction, for the strain between the defect and its periodic copies, which the potential finds in a cell of 200 atoms.", "The search follows a limited number of forms and hops, and can miss a lower path.", "Fixed settings of the search for hops, unless a run says otherwise: BFGS relaxes the defect's forms to 0.015 eV/Å or for 150 steps, whichever comes first. Each hop is first relaxed halfway along, in up to 5 of the roomiest ways past the atoms in between. Only hops that may bear on a barrier, and a few more, get a band, by one of those ways. Another way gets one only if its middle lies below that band's top, so a lower way can be missed. A band starts with 5 to 9 images between its ends, and has springs of 1 eV/Å² and the improved tangent. FIRE moves it to 0.3 eV/Å or for 25 steps, and then, with its top image climbing and looser limits for the others, to 0.04 eV/Å or for 80 steps. A band that passes a resting place is split there. A top image that hasn't settled is then moved on its own, by BFGS. A hop is given up if its ends relax to other places, if over 0.12 eV/Å is left on its top image, or if an atom jumps over 2.2 Å between images. In a larger cell BFGS relaxes each form and saddle to 0.01 eV/Å or for 110 steps, with a saddle kept from moving along its band. Any band still running 120 minutes into the search is stopped, and so is any relaxation at 180 minutes.", "Fixed settings of DFT's correction of a hop: it takes up to 10 quasi-Newton steps, which start from the potential's force constants and move no atom over 0.2 Å. They end once the next is predicted to change the energy by under 0.02 eV, or 0.06 after the last that is allowed, and that change is added. A saddle whose first forces reach 0.15 eV/Å (rms) is also tested by a step off it, if any step is left.", "The values leave out spin–orbit coupling.", "The remaining notes are on the crystal's structure and ground state.", "The gap in r²SCAN is typically 20 to 30% too narrow, by our tests."], "values": {"barrier_eV": 1.47, "path_crosses_the_crystal": "in the ab plane", "hops_calculated_in_DFT": [{"between": "two like interstitial sites", "length_Å": 2.66, "saddle_above_the_lowest_form_eV": 1.47}, {"between": "two like interstitial sites", "atoms_move_by_Å": [2.23, 2.23], "saddle_above_the_lowest_form_eV": 1.57}], "neighbours_of_the_moving_ion": {"at_the_limiting_saddle": "2 O at 2.14 to 2.24 Å, 5 more O at 2.55 to 2.83 Å and 3 Hf at 3.00 to 3.49 Å", "nearest_other_atom_there": "Ca at 2.57 Å", "nearest_O_there_had_they_not_moved": "1.34 to 2.13 Å"}, "size_correction_in_the_barrier_eV": 0.04, "by_the_learned_potential_alone": {"barrier_eV": 1.39, "energies_along_the_limiting_hop_without_size_correction_eV": [0.0, 0.29, 0.96, 1.35, 1.01, 0.38, 0.03], "limiting_hop_bows_by_Å": 0.3}}, "structure": {"cell": {"a": 6.327, "c": 26.355}, "sites": [["Ca", "6c", 0, 0, 0.3333], ["Hf", "3a", 0, 0, 0], ["Hf", "18f", 0.0016, 0.3725, 0.8859], ["O", "6c", 0, 0, 0.238], ["O", "6c", 0, 0, 0.4263], ["O", "18f", 0.0076, 0.2882, 0.9596], ["O", "18f", 0.0135, 0.2876, 0.1361]], "relaxed_in": "r²SCAN", "starting_structure": "a calculated one from the Materials Project"}, "ground_state": {"method": "r²SCAN", "program": "dft", "energy_above_hull_meV_per_atom": 3, "magnetic_order": "none"}, "notes_on_the_results": {"notes": ["As the potential relaxes it, without DFT, the interstitial is at (0.03, 0.33, 0.37), with 6 O at 2.16 to 2.42 Å, 1 more O at 2.54 Å and 4 Hf at 2.76 to 3.14 Å.", "The path also needs 1 other kind of hop, with a lower saddle, which this calculation left to the potential.", "On the potential's interstitial and saddle, r²SCAN found forces of 0.10 eV/Å (rms). Relaxing them in r²SCAN moved atoms by up to 0.06 Å. That took 1 step for the interstitial and 1 step for the saddle.", "Of 10 candidate hops, the potential has a finished band for 8. With no correction for the cell's size, it has the limiting hop's top at 1.35 eV. The lowest hops that this calculation left to the potential are one in which 2 atoms move together, by 2.28 and 2.23 Å, with its top at 0.83 eV; another in which 2 atoms move together, by 2.28 and 2.23 Å, at 2.16 eV; one of 4.05 Å along ⟨1 −1 0⟩, at 2.66 eV. Those with no finished band include one in which 2 atoms move, by 2.28 and 2.28 Å, whose roughly relaxed middle lies at 1.73 eV.", "No barrier is given for all three directions, since the search in the learned potential found no path in all three directions among the hops of up to 6.3 Å that it screened. Longer hops, and paths by way of any but the lowest few resting places, weren't tried.", "In the supercell the potential has 1.35 eV for the saddle that limits its own easiest path, and on the same structures, with no atom moved, a second potential, PET-OMat, has 1.40 eV."]}, "run_times": {"this_property": ["The learned potential PET-MAD, relaxations and nudged elastic bands for an interstitial's hops, then single points of the smaller cell in PET-OMat (101 atoms, at least 8 paths, minima and saddles relaxed again with 201 atoms): 2.0 h on 16 vCPUs (AMD EPYC).", "The learned potential PET-MAD, finite-difference Hessian to precondition DFT's steps, 3 runs (101 atoms): 79 s to 2.3 min each on 4 vCPUs, summing to 5.8 min.", "r²SCAN single point, 6 runs (101 atoms, 1 k-point, charged cell): 49 to 65 s each on 4 vCPUs (AMD EPYC), summing to 5.6 min.", "Together these used 33 vCPU-hours."]}}